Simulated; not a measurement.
{"formula": "Sr2NbN3", "space_group": "Cmc2_1", "property": "electronic permittivity and Born charges", "method": {"name": "HSE06 perturbation theory, with the ions held, on the structure from r²SCAN", "program": "dft", "known_error": "In our tests of HSE06 on 19 crystals without moments, the electronic permittivity was typically 2% from the measured one, and at worst 35% too low."}, "notes": ["The indices and the reflectance, at normal incidence, hold well below the gap and above the vibrations, and the polarisability is by Clausius and Mossotti's relation. A single permittivity is a mean over directions, and the single index and the reflectance follow from the mean electronic permittivity. The principal indices are listed lowest first, and the birefringence is their spread.", "Tensors have x along a and y in the plane of a and b, and a Born tensor is that of the atom at its site's listed position, with a row for each direction of the field. An element's sites are numbered in the structure's order.", "The structure's stability wasn't tested in HSE06.", "The remaining notes are on the crystal's structure and ground state.", "The gap in r²SCAN is typically 20 to 30% too narrow, by our tests."], "caution": "The crystal's structure or ground state is in some doubt; see the notes after the results.", "values": {"electronic_permittivity": 4.87, "refractive_index": 2.21, "principal_refractive_indices": [2.189, 2.206, 2.224], "birefringence": 0.035, "reflectance_below_the_gap": 0.142, "electronic_polarisability_Å3_per_formula_unit": 15.2, "electronic_permittivity_tensor": [[4.87, 0, 0], [0, 4.79, 0], [0, 0, 4.95]], "born_charges_e": [{"site": "Sr", "mean": 2.36, "tensor": [[2.43, 0.22, -0.01], [-0.27, 2.35, -0.04], [0.12, -0.11, 2.31]]}, {"site": "Nb", "mean": 3.83, "tensor": [[3.78, 0, 0], [0, 3.69, 0.59], [0, -0.65, 4.01]]}, {"site": "N1", "mean": -2.94, "tensor": [[-1.11, 0, 0], [0, -3.24, -1.42], [0, -1.52, -4.47]]}, {"site": "N2", "mean": -2.81, "tensor": [[-3.76, 1.02, 0.32], [1.31, -2.58, -0.23], [0.33, -0.12, -2.08]]}]}, "structure": {"cell": {"a": 11.788, "b": 6.886, "c": 5.557}, "sites": [["Sr", "8b", 0.1611, 0.1704, 0], ["Nb", "4a", 0, 0.3446, 0.5278], ["N", "4a", 0, 0.3911, 0.8766], ["N", "8b", 0.1365, 0.1977, 0.4704]], "relaxed_in": "r²SCAN", "starting_structure": "a guess, made by putting other elements into a known structure and scaling its cell"}, "ground_state": {"method": "r²SCAN", "program": "dft", "energy_above_hull_meV_per_atom": 0, "magnetic_order": "none"}, "notes_on_the_results": {"notes": ["The remaining notes are on the crystal's structure and ground state.", "The crystal's relaxation moved far from the starting structure."]}, "run_times": {"this_property": ["HSE06 single point (12 atoms, 24 k-points): 16 s on 16 vCPUs (AMD EPYC).", "HSE06 DFPT permittivity and Born charges with their ground state (12 atoms, 24 k-points, further k-points of its own for the field's response): 42 s on 16 vCPUs (AMD EPYC).", "Together these used 15 vCPU-minutes."]}}